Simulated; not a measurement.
{"formula": "Sr2Hf3O8", "space_group": "C2/m", "property": "point defect", "of": {"defect": "N on O's site", "site": ["O", "4i", 0.0961, 0, 0.4071]}, "method": {"name": "r²SCAN supercell at one k-point, searched from several starting structures in PBEsol, relaxed in VASP, given its energies by single points in our DFT code, corrected for its size, and set against HSE06's band edges", "program": "VASP 6.6.1 for the supercells' structures, with our DFT code for their energies, our DFT code for the band edges and the permittivity, and pydefect 0.10.1 for the correction", "known_error": "Twenty-four acceptors' levels were 0.26 eV from measured ones on average, and mostly too deep; formation energies were 0.5 eV off for Schottky and Frenkel pairs, nearly all in halides, and a like calculation of neutral oxygen vacancies was 0.8 eV off. All those tests but the oxygen vacancies' had VASP's energies for the supercells, and not our DFT code's. The cells weren't relaxed again in our DFT code, which would usually change the energies only slightly. A capture's relaxation and emission peak are more sensitive to that."}, "notes": ["The remaining notes are on the crystal's structure and ground state.", "The gap in r²SCAN is typically 20 to 30% too narrow, by our tests."], "caution": "Some of these results are doubtful; see the notes after them.", "values": {"host_band_gap_eV": 5.95, "stable_charges": null, "transition_levels": [{"charges": "+3/+2", "above_valence_band_eV": null, "below_conduction_band_eV": null}, {"charges": "+2/0", "above_valence_band_eV": null, "below_conduction_band_eV": null}, {"charges": "0/-1", "above_valence_band_eV": 2.05, "below_conduction_band_eV": 3.9}], "formation_energy_with_fermi_level_at_valence_band_top_eV": {"+3": null, "+2": -0.12, "+1": null, "0": 2.37, "-1": 4.43}, "formation_energy_with_fermi_level_in_mid_gap_eV": 1.45, "growth_for_these_energies": {"favours_the_defect": "most", "chemical_potentials_from_elements_at_0_K_eV": {"N": -1.03, "O": -4.12}, "in_equilibrium_with": ["the phases into which the crystal would decompose, in its place", "N₂ gas at 1000 K and 1 bar", "solid HfO₂ from the Materials Project", "solid Hf₃O₃N₂ from our own calculations"]}, "unpaired_electrons": {"+3": null, "+2": 1, "0": 1, "-1": 0}, "capture_of_a_carrier": {"charge_before": 0, "captures": "electron", "zero_phonon_line_eV": 3.9, "relaxation_energy_eV": 1.29, "mean_phonon_energy_meV": 51, "huang_rhys_factor": null, "classical_barrier_to_nonradiative_capture_eV": null, "emission_peak_if_radiative_eV": 2.6, "emission_width_at_300_K_eV": 0.7}}, "structure": {"cell": {"a": 11.859, "b": 6.515, "c": 5.451, "beta": 110.71}, "sites": [["Sr", "4i", 0.2798, 0, 0.8409], ["Hf", "2a", 0, 0, 0], ["Hf", "4h", 0, 0.2629, 0.5], ["O", "4i", 0.0961, 0, 0.4071], ["O", "4i", 0.3969, 0, 0.5445], ["O", "8j", 0.1027, 0.2169, 0.8912]], "relaxed_in": "r²SCAN", "starting_structure": "a calculated one from the Alexandria database"}, "ground_state": {"method": "r²SCAN", "program": "our DFT code", "energy_above_hull_meV_per_atom": 69, "magnetic_order": "none"}, "notes_on_the_results": {"notes": ["Charges from +3 to −1 were calculated, in a supercell of 65 atoms whose images lie 9.9 Å apart. There, at one mean-value k-point, away from Γ, VASP relaxed 23 defect structures with PBEsol, and then, with r²SCAN, the best at each charge that the defect held. A relaxation stops, often at its first step in the second functional, once it is predicted to gain under 4 meV more in the first or 8 meV in the second, and that gain is counted. One that runs out of steps may have up to 50 meV left. The size correction (after Kumagai and Oba) uses a static permittivity of 9.4 to 17.6 by axis. Of three sites it is on the one that is lowest at a charge of −1, by 0.28 and 0.49 eV in PBEsol. Its other charges were started only there, and on another site its levels may differ.", "Aligned by the mean electrostatic potential, HSE06's valence-band top lies 0.73 eV below r²SCAN's, and its conduction-band bottom 0.37 eV above r²SCAN's, whose gap is 4.86 eV with the supercell's settings. These values leave out spin–orbit coupling, which hardly changes the ground state's gap. Unless it is said below, a deep level stays put while those edges move, so its depth changes by that edge's shift.", "The formation energies and levels are from single points in our DFT code with r²SCAN, at the same k-point, on the structures that VASP relaxed: the perfect cell's and the defect's at charges of +3, +2, +1, 0 and −1. The elements' energies are our DFT code's too, as the chemical potentials are. The structures, the spins, the orbitals that decide which states count and the relaxation that follows a capture are VASP's. So are r²SCAN's own gap and band edges above, and the energy by which the perfect crystal traps a carrier, which therefore compares only roughly with the energies here.", "A charge between +2 and 0 may be stable too.", "At a charge of −1, it has 3 Hf at 2.06 to 2.14 Å and 1 Sr at 2.58 Å, where O had 3 Hf at 2.11 to 2.21 Å and 1 Sr at 2.59 Å. At a charge of 0, with one unpaired electron and 74% of the atoms' spin on one N, it has 3 Hf at 2.16 to 2.26 Å and 1 Sr at 2.63 Å, where O had 3 Hf at 2.11 to 2.21 Å and 1 Sr at 2.59 Å. At a charge of +2, with one unpaired electron and 62% of the atoms' spin on one N, it has 1 O at 1.43 Å and 2 Hf at 2.17 Å, where O had 3 Hf at 2.11 to 2.21 Å and 1 Sr at 2.59 Å (of which 1 Sr is now 3.09 Å away and 1 Hf is now 2.76 Å away), and lies 0.7 Å off the site, and one O atom has moved 0.7 Å towards the defect's site. At a charge of +3, it has 1 O at 1.27 Å and 2 Hf at 2.11 to 2.15 Å, where O had 3 Hf at 2.11 to 2.21 Å and 1 Sr at 2.59 Å (of which 1 Sr is now 3.99 Å away and 1 Hf is now 3.25 Å away), and lies 1.6 Å off the site.", "These energies put the crystal 69 meV per atom above its competing phases of other formulas, so it is taken as level with them, which narrows the chemical potentials' range or fixes them.", "At a charge of 0 the defect can capture an electron from the conduction-band bottom, which frees 3.90 eV. The atoms then move, by 3.0 amu^½ Å in mass-weighted distance, and give 1.29 eV to phonons, so the emission peaks at 2.60 eV. Of that relaxation, 0.43 eV is the correction for the cell's size, mostly for the ions' polarisation beyond it. The motion and its forces are only those within the cell. By the forces that set off that motion, the phonons' mean energy is 51 meV. That makes the band 0.60 eV wide at half its height in the cold, and 0.70 eV at 300 K. The classical barrier to capture and the Huang–Rhys factor are too sensitive to the small forces that were left on the initial structure to be given. Any error in HSE06's gap passes into these energies. Stiff modes rule the phonons' mean energy, so a Huang–Rhys factor made from it would be a lower bound. The electron is taken from its band's edge, though by this method it first traps itself in this crystal, by 0.34 eV, which would lower the zero-phonon line by as much. In our tests in GaN, this method's emission peaks were 0.15 to 0.9 eV too low.", "N₂ and O₂ are taken as no richer than at 1000 K and 1 bar, and all else is at 0 K. With the Fermi level near enough to the valence-band top, or less than 1.52 eV below the conduction-band bottom, its energy is below zero, so it would form until it had pushed the Fermi level back. No growth is in equilibrium with so unstable a crystal. Its own atoms' chemical potentials are on average 0.07 eV higher than those that are used, and one element's may be many times that, which would shift the formation energies, but not the levels.", "By this method, the last hole at a charge of +3 is bound hardly more deeply, if at all, than one that traps itself in the perfect crystal, which gains 0.79 eV with its self-interaction avoided. So it may belong or pass to the host, and that charge may not be stable. Only the nearest neighbours are listed, so longer bonds may be left out. HSE06 often makes so wide a gap too narrow, by a few tenths of an eV or, in the widest, by over 2 eV, so levels may lie further from one edge or both than is given, and one just inside the true gap may be missed. The edges' error also passes into the formation energies of charged states, and of those with a shallow or localised carrier.", "With two or more holes, this defect may have a lower structure than the search found, since the atoms around it can then bond or move in more ways than were tried. So the values that this is likeliest to change aren't given, and the others are for the structures that were found."]}, "run_times": {"this_property": ["Our DFT code, r²SCAN single point, 7 runs: from 8 s (13 atoms, 48 k-points) to 3.3 min (65 atoms, 1 k-point, spin-polarised, charged cell) on 4 vCPUs (Intel Xeon), summing to 11 min.", "Our DFT code, HSE06 single point with band energies (13 atoms, 30 k-points, bands at 5 k-points): 40 s on 16 vCPUs (AMD EPYC).", "Our DFT code, r²SCAN single point with band energies (13 atoms, 135 k-points, bands at 4 k-points): 20 s on 4 vCPUs (Intel Xeon 6975P-C).", "Our DFT code, r²SCAN DFPT Γ-point phonons, permittivity and Born charges with their ground state (13 atoms, 48 k-points, further k-points of its own for the field's response): 5 s on one H100 GPU.", "pydefect, finite-size charge corrections, 27 runs: 2 to 3 s each on 4 vCPUs (AMD EPYC), summing to 66 s.", "Its runs, timed or not, include those on the perfect crystal, and any on an element, but not those behind its hull of competing phases."]}}